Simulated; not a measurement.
{"formula": "HfIrPdZn", "space_group": "F-43m", "property": "Bader charges", "method": {"name": "r²SCAN, with Bader's analysis of the density", "program": "our DFT code", "known_error": "In our tests on over 100 crystals, our DFT code's and VASP's mean charges of an element differed by 0.01 e in the median, and by about 0.3 e at most, in perchlorates, where our DFT code's match a calculation with all the electrons."}, "notes": ["A Bader charge is not an oxidation state: in a salt it's usually smaller, and in an alloy it also counts how the atoms share the space.", "Our own script averages the atoms' charges, and gives any maximum of the density on a bond between two like atoms of a non-metal or metalloid to those atoms.", "Electrons between the atoms, as in an electride, count as an atom's unless the density has a maximum there.", "The values leave out spin–orbit coupling."], "structure": {"cell": {"a": 6.316}, "sites": [["Hf", "4a", 0, 0, 0], ["Ir", "4c", 0.25, 0.25, 0.25], ["Pd", "4d", 0.75, 0.75, 0.75], ["Zn", "4b", 0.5, 0.5, 0.5]], "relaxed_in": "r²SCAN", "starting_structure": "a calculated one from the Alexandria database"}, "values": {"mean_charges_e": {"Hf": 1.82, "Ir": -1.48, "Pd": -0.72, "Zn": 0.38}, "mean_basin_volumes_Å3": {"Hf": 12.1, "Ir": 21.7, "Pd": 17.5, "Zn": 11.7}}, "ground_state": {"method": "r²SCAN", "program": "our DFT code", "energy_above_hull_meV_per_atom": 80, "magnetic_order": "none"}, "run_times": {"this_property": ["Our DFT code, r²SCAN single point with Bader charges (4 atoms, 15×15×15 k-mesh): 27 s on 4 vCPUs (Intel Xeon)."]}}